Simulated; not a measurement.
{"material": "amorphous Ta₉₄Si₆ oxide", "family": "optical oxide films and glasses", "design": {"base": "Ta", "second": "Si", "second_percent": 6, "third": null, "third_percent": 0, "fourth": null, "fourth_percent": 0}, "nominal_atomic_percent": {"O": 71.18, "Si": 1.73, "Ta": 27.09}, "method": "One cell of this glass, which learned potentials quenched from the melt and DFT then relaxed. One cell's values scatter about the glass's. Springs kept the hot anions from pairing. So fast a quench leaves more disorder than a real glass has, and the composition may really crystallise or unmix. VASP then calculated the cells in r²SCAN+rVV10 at one k-point, without spin. A cell counts as relaxed if no force is over 0.15 eV/Å. A learned potential proposes how the ions follow a strain or a field, and directions in which it slides are pinned. That can leave one cell's modulus a fifth too high. The moduli are Voigt's averages, an upper bound. Neighbours are counted within 1.32 times the cation's usual distance to its three nearest anions, and their means are over the cations. The mean bond length averages each kind of bond's median. The formation energy is from the elements' crystals and molecules, whose runs had their own cutoff and k-meshes, with no correction. The electrons' responses are plain r²SCAN's. The spectrum is of independent electrons on a finer mesh, with the empty bands raised by HSE06's shift. Tauc's line is fitted where α is 30,000 to 200,000 per cm, and no gap is given where it ends well below the cells' lowest transitions. The index is at 633 nm, from ε∞ in a finite field, with that spectrum's dispersion.", "check_against_measurements": {"summary": "Against measurements on dense films and bulk glasses of oxides and oxynitrides, this method's mean error, and its root-mean-square error in a change, were: density 1% low and 5% (45 cases); Young's modulus 18% low and 21% (29 cases); index 1% high and 3% (34 cases); dielectric constant κ 3% low and 37% (76 cases); Tauc gap 13% low and 23% (31 cases, and 1 with no value). Over amorphous materials of all sorts, they were 1% high and 2% for 50 bond lengths, and 1% high and 13% for 53 coordination numbers. No formation energy or thermal conductivity was compared.", "properties": {"density": {"bar": "met", "least_change_taken_as_resolved": "12%"}, "Young's modulus": {"bar": "missed, with an error in a change of 21% (23% among films), against a bar of 11% and 64% for predicting no change", "least_change_taken_as_resolved": "26%"}, "refractive index": {"bar": "missed, with an error in a change of 4.1% among films, against a bar of 3.5% and 19% for predicting no change", "least_change_taken_as_resolved": "7%"}, "dielectric constant κ": {"bar": "missed, with an error in a change of 37% (45% among films), against a bar of 15% and 90% for predicting no change", "least_change_taken_as_resolved": "57%"}, "Tauc gap": {"bar": "missed, with an error in a change of 23%, against a bar of 9% and 39% for predicting no change", "least_change_taken_as_resolved": "26%"}, "mean bond length": {"bar": "missed, with an error in a change of 2.7% among films, against a bar of 2% and 22% for predicting no change", "least_change_taken_as_resolved": "4%"}, "mean coordination number": {"bar": "missed, with an error in a change of 13% (15% among films), against a bar of 10% and 69% for predicting no change", "least_change_taken_as_resolved": "17%"}}}, "atoms_in_the_cell": {"O": 69, "Si": 2, "Ta": 26}, "density_g_per_cm3": 6.91, "youngs_modulus_gpa": 85.967, "mean_coordination": 5.286, "mean_bond_length_angstrom": 1.93, "formation_energy_ev_per_atom": -3.014, "bulk_modulus_gpa": 54.781, "shear_modulus_gpa": 34.707, "failures": [], "structure_from_the_learned_potential": {"cubic_cell_side_angstrom": 11.23, "positions_angstrom": {"O": [[4.821, 2.153, 9.093], [4.003, 3.606, 3.41], [7.862, 3.775, 6.547], [7.849, 7.511, 3.047], [9.482, 5.59, 10.526], [10.593, 10.778, 6.742], [5.241, 7.201, 2.227], [4.478, 0.847, 3.983], [5.725, 9.762, 10.683], [3.286, 7.625, 6.949], [6.084, 8.235, 7.427], [0.042, 6.405, 8.193], [5.726, 3.744, 1.429], [10.139, 5.702, 3.539], [10.131, 8.884, 8.599], [6.478, 1.842, 2.818], [2.953, 5.402, 5.823], [8.203, 1.34, 5.767], [5.573, 6.603, 5.214], [9.263, 3.863, 8.458], [9.771, 0.404, 2.014], [7.227, 11.045, 1.202], [8.271, 10.388, 10.065], [6.097, 5.509, 7.748], [10.881, 7.729, 10.942], [2.419, 5.453, 8.411], [10.394, 2.702, 10.636], [3.607, 8.499, 4.397], [7.605, 10.662, 4.12], [0.929, 8.224, 6.465], [10.094, 8.688, 4.582], [5.324, 9.902, 5.391], [2.76, 1.41, 2.224], [3.552, 8.416, 0.559], [1.486, 10.376, 4.474], [5.301, 3.828, 5.664], [1.852, 6.034, 10.936], [0.67, 1.197, 0.648], [10.216, 3.13, 5.338], [3.921, 4.505, 10.408], [8.54, 2.932, 0.79], [2.072, 8.659, 9.835], [8.249, 6.443, 5.746], [0.49, 5.581, 5.651], [7.853, 5.367, 1.512], [8.767, 1.259, 8.272], [6.339, 6.49, 10.807], [4.703, 1.755, 0.519], [3.307, 10.106, 2.529], [3.096, 11.184, 6.256], [1.531, 3.533, 9.955], [1.663, 3.41, 4.494], [11.144, 3.404, 2.458], [4.144, 10.442, 8.482], [7.222, 4.592, 3.977], [2.007, 7.227, 2.183], [10.909, 0.229, 9.471], [4.562, 7.654, 9.37], [1.054, 9.55, 1.167], [7.963, 10.2, 7.191], [6.942, 3.733, 10.111], [2.257, 1.138, 8.82], [5.663, 0.884, 6.891], [3.222, 2.514, 6.692], [3.094, 10.924, 10.98], [11.163, 2.375, 7.701], [8.162, 7.19, 8.917], [8.809, 2.39, 3.045], [7.718, 8.545, 0.635]], "Si": [[7.224, 9.958, 11.213], [2.385, 4.891, 9.932]], "Ta": [[5.204, 3.164, 10.603], [6.292, 6.942, 8.867], [4.834, 8.052, 6.038], [6.702, 5.02, 5.848], [3.415, 3.719, 5.291], [9.112, 7.07, 4.264], [4.497, 2.114, 2.442], [0.179, 9.621, 5.579], [3.895, 1.02, 7.767], [3.954, 9.328, 9.962], [6.995, 11.154, 5.997], [7.99, 0.586, 2.74], [8.862, 3.911, 10.233], [9.243, 2.54, 6.967], [2.035, 11.166, 1.172], [1.473, 7.87, 0.197], [3.565, 8.136, 2.432], [6.889, 6.974, 1.3], [3.537, 10.574, 4.578], [9.444, 10.672, 8.576], [1.669, 6.426, 6.954], [10.044, 7.158, 9.337], [7.405, 3.698, 2.365], [0.01, 4.225, 4.335], [0.642, 1.916, 9.317], [10.329, 2.15, 1.379]]}}, "structure_relaxed_by_dft": {"cubic_cell_side_angstrom": 11.212, "positions_angstrom": {"O": [[4.778, 2.122, 9.105], [4.044, 3.625, 3.405], [7.911, 3.78, 6.483], [7.845, 7.512, 3.043], [9.476, 5.593, 10.521], [10.565, 10.811, 6.746], [5.231, 7.176, 2.229], [4.479, 0.856, 3.995], [5.688, 9.719, 10.682], [3.288, 7.615, 6.963], [6.065, 8.228, 7.446], [0.045, 6.389, 8.18], [5.721, 3.742, 1.407], [10.119, 5.702, 3.533], [10.088, 8.861, 8.535], [6.488, 1.847, 2.823], [2.966, 5.398, 5.818], [8.226, 1.34, 5.719], [5.569, 6.597, 5.208], [9.25, 3.886, 8.427], [9.789, 0.416, 2.007], [7.225, 11.037, 1.178], [8.211, 10.362, 10.011], [6.102, 5.476, 7.744], [10.831, 7.75, 10.933], [2.416, 5.427, 8.4], [10.361, 2.717, 10.611], [3.583, 8.483, 4.397], [7.583, 10.625, 4.084], [0.946, 8.237, 6.477], [10.095, 8.705, 4.605], [5.321, 9.884, 5.37], [2.733, 1.413, 2.258], [3.513, 8.39, 0.567], [1.478, 10.389, 4.434], [5.317, 3.81, 5.676], [1.825, 6.024, 10.917], [0.695, 1.234, 0.566], [10.273, 3.094, 5.332], [3.925, 4.516, 10.409], [8.51, 2.913, 0.766], [2.033, 8.642, 9.818], [8.24, 6.452, 5.743], [0.504, 5.59, 5.627], [7.881, 5.356, 1.495], [8.72, 1.269, 8.251], [6.314, 6.458, 10.808], [4.702, 1.723, 0.546], [3.322, 10.078, 2.516], [3.075, 11.13, 6.257], [1.559, 3.501, 9.976], [1.693, 3.432, 4.456], [11.156, 3.427, 2.42], [4.146, 10.4, 8.464], [7.183, 4.602, 3.962], [1.963, 7.217, 2.189], [10.85, 0.209, 9.492], [4.514, 7.6, 9.375], [1.035, 9.559, 1.17], [7.932, 10.188, 7.152], [6.917, 3.713, 10.067], [2.239, 1.087, 8.794], [5.646, 0.89, 6.864], [3.211, 2.484, 6.671], [3.084, 10.902, 10.97], [11.146, 2.366, 7.765], [8.131, 7.165, 8.922], [8.825, 2.41, 3.019], [7.715, 8.523, 0.619]], "Si": [[7.197, 9.934, 11.185], [2.387, 4.877, 9.927]], "Ta": [[5.192, 3.155, 10.606], [6.258, 6.915, 8.872], [4.834, 8.051, 6.039], [6.709, 5.028, 5.852], [3.436, 3.712, 5.288], [9.119, 7.088, 4.268], [4.5, 2.104, 2.454], [0.198, 9.646, 5.598], [3.888, 1.001, 7.761], [3.915, 9.291, 9.948], [6.983, 11.16, 5.953], [7.995, 0.583, 2.72], [8.833, 3.922, 10.205], [9.27, 2.536, 6.958], [2.028, 11.162, 1.182], [1.443, 7.849, 0.218], [3.552, 8.099, 2.439], [6.89, 6.963, 1.314], [3.514, 10.548, 4.566], [9.41, 10.66, 8.544], [1.672, 6.425, 6.953], [10.02, 7.15, 9.318], [7.405, 3.702, 2.357], [0.031, 4.23, 4.306], [0.657, 1.876, 9.381], [10.313, 2.173, 1.359]]}}, "run_times": ["melt and quench on the learned potential PET-MAD-S 1.6 (with VASP's single points, to correct its pressure), 6 runs (97 to 101 atoms): 3,258 to 7,306 s each on 4 vCPUs (AMD EPYC, Intel Xeon).", "r²SCAN+rVV10 relaxation in VASP, 6 runs (97 to 101 atoms): 617 to 2,786 s each on 16 vCPUs (AMD EPYC).", "r²SCAN response to a field in VASP, 4 runs (97 to 101 atoms): 1,074 to 2,690 s each on 16 vCPUs (AMD EPYC, Intel Xeon).", "r²SCAN+rVV10 force constants in VASP, 4 runs (97 to 101 atoms): 680 to 1,080 s each on 16 vCPUs (AMD EPYC).", "r²SCAN+rVV10 elastic constants in VASP, 6 runs (97 to 101 atoms): 853 to 3,107 s each on 16 vCPUs (AMD EPYC, Intel Xeon).", "HSE06 levels in VASP, 4 runs (97 to 101 atoms): 245 to 391 s each on 16 vCPUs (AMD EPYC).", "r²SCAN optical spectrum in VASP, 4 runs (97 to 101 atoms): 595 to 888 s each on 16 vCPUs (AMD EPYC, Intel Xeon)."]}